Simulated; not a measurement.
{"formula": "CsLu7Se11", "space_group": "Cmce", "property": "the gap and the moments in a hybrid functional", "method": {"name": "a hybrid functional, starting from the crystal as relaxed in r²SCAN+rVV10", "program": "dft", "settings": {"hybrid": "PBE0"}, "run_in": "PBE0", "as_run": ["The DFT code calculated the crystal as relaxed in r²SCAN+rVV10, with no atom moved, in PBE0, which has 25% exact exchange at every range, with the rest of exchange and correlation from PBE."], "in_general": "Bands and any moments are made self-consistent in the hybrid from the ground state's magnetic order, with atoms held and without spin–orbit coupling. The less a crystal screens, the more exact exchange it needs. In our tests against 125 nonmagnetic solids' measured gaps, HSE06 was mostly nearer where PBE0 gave under 5 eV, which averaged 0.5 too wide. PBE0 was nearer above. Beyond 6.5 eV both fell short. The DFT code gives the levels and the moments, and our own scripts find the band edges among them."}, "notes": ["The DFT code calculated the crystal as relaxed in r²SCAN+rVV10, with no atom moved, in PBE0, which has 25% exact exchange at every range, with the rest of exchange and correlation from PBE."], "structure": {"cell": {"a": 15.807, "b": 13.809, "c": 19.452}, "sites": [["Cs", "8f", 0, 0.0863, 0.094], ["Lu", "8c", 0.25, 0.25, 0], ["Lu", "8d", 0.375, 0, 0], ["Lu", "8f", 0, 0.0945, 0.675], ["Lu", "16g", 0.1266, 0.1741, 0.3284], ["Lu", "16g", 0.2458, 0.0817, 0.8404], ["Se", "8e", 0.25, 0.2597, 0.25], ["Se", "8f", 0, 0.0763, 0.4111], ["Se", "8f", 0, 0.2382, 0.2463], ["Se", "16g", 0.1243, 0.1639, 0.582], ["Se", "16g", 0.1261, 0.1702, 0.9174], ["Se", "16g", 0.1286, 0.0012, 0.7469], ["Se", "16g", 0.2471, 0.0858, 0.4171]], "relaxed_in": "r²SCAN+rVV10", "starting_structure": "a measured one from the Crystallography Open Database"}, "values": {"band_gap_by_PBE0_in_eV": 2.91}, "notes_on_the_results": {"notes": ["Band gap (PBE0): 2.91 eV, indirect, from Γ to the zone-boundary point k = (1, 0, 0). The least direct gap is 3.03 eV, at Γ. r²SCAN+rVV10's own gap is 1.77 eV, and its least direct gap is 1.89 eV. Here k is in the reciprocal axes of the conventional cell."]}, "run_times": {"this_calculation": ["PBE0 single point (76 atoms, 4 k-points): 4.6 min on 32 vCPUs (Intel Xeon)."]}}